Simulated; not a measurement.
{"formula": "Y2CoIrAl", "space_group": "Imm2", "property": "Mössbauer parameters", "of": {"nucleus": "193Ir"}, "method": {"name": "r²SCAN", "program": "dft", "known_error": "These runs use the DFT code's usual PAW data, as the ground state did."}, "notes": ["The hyperfine field rests on the calculated magnetic order, leaves out its orbital and dipolar parts, which can be as large, and isn't given as a value. It has hardly been tested at this nucleus, and may be several times off.", "Spin–orbit coupling is left out, which can move the gradients at and beside Ir. In our tests it moved some heavy elements' by next to nothing, and Bi's in Bi₂Se₃ by over half.", "The gradients are those of the magnetic state, whose order, uneven filling of the orbitals or slight distortion can give a site a gradient or an asymmetry that the structure's symmetry forbids.", "Where the asymmetry is near 1, the signs and Vzz's axis say little.", "The remaining notes are on the crystal's structure and ground state.", "r²SCAN puts the magnetic metals Cr, Fe and Co too low in energy beside many of their compounds, so one that has been made can seem unstable, most of all where that element is among its competing phases.", "r²SCAN can give a metal moments that are too large, or that the real one lacks, and can choose the wrong order."], "structure": {"cell": {"a": 4.174, "b": 8.5, "c": 5.513}, "sites": [["Y", "4d", 0, 0.2946, 0], ["Co", "2a", 0, 0, 0.2691], ["Ir", "2a", 0, 0, 0.7154], ["Al", "2b", 0, 0.5, 0.5023]], "relaxed_in": "r²SCAN", "starting_structure": "a calculated one from the Open Quantum Materials Database"}, "values": {"sites": {"Ir": {"isomer_shift_mm_per_s": 1.89, "quadrupole_splitting_mm_per_s": -4.36, "Vzz_1e21_V_per_m2": -25.5, "asymmetry": 0.82, "Vzz_axis": "along c (towards a neighbouring Co)", "contact_hyperfine_field_T": null}}}, "ground_state": {"method": "r²SCAN", "program": "dft", "energy_above_hull_meV_per_atom": 52, "magnetic_order": "ferromagnetic"}, "notes_on_the_results": {"notes": ["The parameters are for atoms at rest. Velocities are for the γ ray of 73 keV. The splitting has the sign of eQVzz, for the ground level's tabulated quadrupole moment Q of +751 mb (Stone, IAEA, INDC(NDS)-0833, 2021).", "At Ir the calculation gives a contact hyperfine field of −17.6 T, counted as positive along the crystal's net spin moment.", "By Löwdin's projections in the DFT code, Ir's d orbitals hold 8.15 electrons, and dxy + dx²−y² − (dxz + dyz)/2 − dz² is +0.12, with z along the axis of Vzz. These counts move charge from anions to cations, so they compare only between sites with like neighbours, and to about 0.03 electron. A positive imbalance makes Vzz more positive, but uneven p orbitals, which aren't counted, often outweigh it.", "The isomer shift is against Ir metal, from the density at the nucleus by a straight line that is fitted to the measured shifts of 7 sites. So few sites make the known error itself unsure, and five of them are complex ions, which we calculated in salts of our own choice."]}, "run_times": {"this_property": ["r²SCAN single point with electric field gradients (5 atoms, 4,000 k-points, spin-polarised): 99 s on 16 vCPUs (Intel Xeon).", "r²SCAN single point with electric field gradients on a coarser k-mesh as a check (5 atoms, 1,944 k-points, spin-polarised): 3.7 min on 4 vCPUs (Intel Xeon).", "r²SCAN single point (5 atoms, 1,536 k-points, spin-polarised): 48 s on 16 vCPUs (AMD EPYC).", "Together these used 54 vCPU-minutes."]}}